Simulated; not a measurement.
{"formula": "Cu2CdGeTeSe3", "space_group": "Cm", "property": "spontaneous polarisation and its reversal", "method": {"name": "r²SCAN+rVV10, with a search for a non-polar structure from which the Berry phase could be followed, at 0 K", "program": "The DFT code, with our own scripts for that search", "known_error": "The error of these figures isn't known, since our tests against measurement counted no such run."}, "notes": ["Of four far references that were found, DFT was given only the one that a learned potential, PET-OMat, chose after relaxing each itself. No value here is the potential's.", "References were sought only in the crystal's primitive cell. An antipolar order that needs a larger cell wasn't tried, and could lie far lower, even below the crystal.", "The search can miss a real ferroelectric, as in our tests it did NaNO₂, which reverses by turning its groups.", "The values leave out spin–orbit coupling.", "The remaining notes are on the crystal's structure and ground state.", "The ground state's two gaps alone don't show whether spin–orbit coupling has inverted the bands.", "r²SCAN+rVV10 puts Cu's and Ag's filled d levels too high, so such a compound's gap is typically 0.6 to 1.1 eV too narrow, and can close."], "caution": "Some of these results are doubtful; see the notes after them.", "values": {"spontaneous_polarisation_μC_per_cm2": null, "switching_barrier_upper_bound_meV_per_atom": null, "polar_well_depth_upper_bound_meV_per_atom": null, "ideal_switching_field_upper_bound_MV_per_cm": null}, "structure": {"cell": {"a": 8.29, "b": 8.259, "c": 6.937, "beta": 125.91}, "sites": [["Cu", "4b", 0, 0.2365, 0], ["Cd", "2a", 0.4921, 0, 0.4749], ["Ge", "2a", 0.978, 0, 0.4824], ["Te", "2a", 0.3632, 0, 0.7678], ["Se", "2a", 0.8868, 0, 0.7536], ["Se", "4b", 0.3545, 0.2704, 0.2157]], "relaxed_in": "r²SCAN+rVV10", "starting_structure": "a calculated one from the Open Quantum Materials Database"}, "ground_state": {"method": "r²SCAN+rVV10", "program": "dft", "energy_above_hull_meV_per_atom": 17, "magnetic_order": "none"}, "notes_on_the_results": {"notes": ["This run failed a check, so its figures are only in these notes, as calculated, and aren't given as values. In r²SCAN+rVV10 the crystal's own gap is only 0.14 eV, under our limit of 0.15 eV, below which a Berry phase may not be converged. The non-polar structure that was found is so distant that, without a firm path to it, it says little of the polar well.", "No polarisation or barrier is given. The reference is a non-polar structure halfway to the reversed crystal, but it has no gap, or nearly none, in r²SCAN+rVV10 (whose gaps are usually too narrow). Each atom is taken straight to a nearby place of its kind in the reversed copy, so routes on which a group turns far, and most on which layers slide, aren't tried.", "Relaxed with its symmetry held, the reference has space group P-1, and came out 380 meV per atom above the crystal.", "With its own axes and origin, it has a = 5.397 Å, b = 6.004 Å, c = 6.026 Å, alpha = 100.69°, beta = 103.77° and gamma = 103.06°, with Cu at 1a (0, 0, 0), Cu at 1g (0, 0.5, 0.5), Cd at 1e (0.5, 0.5, 0), Ge at 1f (0.5, 0, 0.5), Te at 1d (0.5, 0, 0), Se at 1h (0.5, 0.5, 0.5) and Se at 2i (0.0018, 0.7517, 0.2527).", "The reference lies so high that it says little of how firmly the crystal is polar, and no depth is given for the polar well.", "The search found only far references, which take a large shear, or a shift of over 1.2 Å for some atom or 0.56 Å as a root mean square. A real crystal may well not switch by so long a route."]}, "run_times": {"this_property": ["The learned potential PET-OMat, screening of polarisation-switching paths (8 atoms, 4 paths): 18 s on 4 vCPUs (AMD EPYC).", "r²SCAN+rVV10 relaxation, 2 runs (8 atoms): 22 s (240 k-points, 6 steps) and 28 s (100 k-points, 12 steps) on 16 vCPUs (AMD EPYC).", "r²SCAN+rVV10 single point (8 atoms, 560 k-points): 25 s on 16 vCPUs (AMD EPYC).", "Together these used 21 vCPU-minutes."]}}